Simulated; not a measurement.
{"formula": "Y3Co7Cu2", "space_group": "R-3m", "property": "electric field gradients and quadrupole couplings", "method": {"name": "r²SCAN", "program": "dft", "known_error": "In our tests on 74 crystals, none a known magnet or with a U, 83 quadrupole couplings lay typically 10% from the measured ones, but small ones can be far off, and in four salts with nearly degenerate d orbitals Fe's Mössbauer splittings were mostly 1.6 to 3 times too large."}, "notes": ["The gradients are for atoms at rest. Vzz is the tensor's principal value of largest size. A coupling is the size of eQVzz/h, for the isotope's tabulated quadrupole moment Q (Stone, IAEA, INDC(NDS)-0833, 2021). A site's number counts its element's sites in the structure's order.", "The gradients are those of the magnetic state, whose order, uneven filling of the orbitals or slight distortion can give a site a gradient or an asymmetry that the structure's symmetry forbids. Where it makes a site's atoms differ, the largest is given. An NQR line leaves out the hyperfine field of that order, which would split it.", "The remaining notes are on the crystal's structure and ground state.", "r²SCAN puts the magnetic metals Cr, Fe and Co too low in energy beside many of their compounds, so one that has been made can seem unstable, most of all where that element is among its competing phases.", "r²SCAN can give a metal moments that are too large, or that the real one lacks, and can choose the wrong order."], "values": {"sites": {"Y1": {"Vzz_1e21_V_per_m2": 2.14, "asymmetry": 0.0}, "Y2": {"Vzz_1e21_V_per_m2": -1.84, "asymmetry": 0.0}, "Co1": {"Vzz_1e21_V_per_m2": -0.64, "asymmetry": 0.0, "isotope": "59Co", "quadrupole_coupling_size_MHz": 6.55, "highest_NQR_line_MHz": 1.4}, "Co2": {"Vzz_1e21_V_per_m2": -2.12, "asymmetry": 0.44, "isotope": "59Co", "quadrupole_coupling_size_MHz": 21.6, "highest_NQR_line_MHz": 4.53}, "Cu": {"Vzz_1e21_V_per_m2": -6.39, "asymmetry": 0.0, "Vzz_axis": "along c", "isotope": "63Cu", "quadrupole_coupling_size_MHz": 34.0, "highest_NQR_line_MHz": 17.0}}}, "structure": {"cell": {"a": 4.901, "c": 25.665}, "sites": [["Y", "3a", 0, 0, 0], ["Y", "6c", 0, 0, 0.1382], ["Co", "3b", 0, 0, 0.5], ["Co", "18h", 0.1682, 0.8318, 0.2528], ["Cu", "6c", 0, 0, 0.3324]], "relaxed_in": "r²SCAN", "starting_structure": "a calculated one from the Alexandria database"}, "ground_state": {"method": "r²SCAN", "program": "dft", "energy_above_hull_meV_per_atom": 38, "magnetic_order": "ferromagnetic"}, "notes_on_the_results": {"notes": ["By Löwdin's projections, Cu's d orbitals hold 9.71 electrons, and dxy + dx²−y² − (dxz + dyz)/2 − dz² is +0.03, with z along the axis of Vzz. These counts move charge from anions to cations, so they compare only between sites with like neighbours, and to about 0.03 electron. A positive imbalance makes Vzz more positive, but uneven p orbitals, which aren't counted, often outweigh it.", "At Y1, Y2, Co1 and Co2, a coarser mesh of k-points may change the gradient by up to a quarter, or by 0.04 × 10²¹ V/m² where it is small."]}, "run_times": {"this_property": ["r²SCAN single point with electric field gradients, 2 runs (12 atoms, spin-polarised): 34 s (500 k-points) and 51 s (1,323 k-points) on 16 vCPUs (AMD EPYC).", "r²SCAN single point (12 atoms, 512 k-points, spin-polarised): 59 s on 16 vCPUs (AMD EPYC).", "Together these used 38 vCPU-minutes."]}}